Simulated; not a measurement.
{"material": "amorphous Ti₀.₉Sc₀.₁O₁.₉₅ on 4H-SiC", "family": "amorphous insulators on GaN and silicon carbide", "design": {"channel": "4H-SiC", "host": "Ti", "guest": "Sc", "share": 0.1, "nitrogen": 0}, "what": "one periodic stack of amorphous Ti₀.₉Sc₀.₁O₁.₉₅ and 4H-SiC(0001), with two interfaces", "formula": "Sc4Ti31C120H24O80Si120", "method": "Quenched from the melt with the learned potential PET-MAD, and partly relaxed in r²SCAN with the channel's inner planes held. The barriers use this stack's line-up, HSE06 edges for the channel, and dielectric-dependent PBE0 edges for the vibrating glass. The channel is two mirrored halves, whose backs are capped with hydrogen and face each other across a gap.", "check_against_measurements": {"summary": "Barriers for holes were compared with 18 photoemission values from three groups, mostly of simple oxides on GaN. A change of insulator within one group's values was 0.63 eV off, against 1.03 eV for predicting no change, but among the metal oxides alone it was hardly better than predicting no change. Barriers for electrons failed the same check (1.6 eV off, no better than no change), and oxynitrides, the interface's own dipole and the other properties are unchecked.", "properties": {"barrier for holes": {"bar": "missed, with an error in a change of 0.63 eV, where 0.5 was allowed and predicting no change gives 1.03", "least_change_taken_as_resolved": "0.65 eV"}}, "failed": {"barrier for electrons": "an error in a change of 1.63 eV, against a bar of 0.50 and 1.60 for predicting no change"}}, "known_limit": "Against 12 measured cases on GaN and SiC, ten of this method's conduction edges were within about 0.8 eV, as often high as low. MgO's was about 3 eV too low, and that of an oxide of Al and Ti 1.5 eV too high. So a change in the barrier for electrons between insulators was no better than predicting none.", "caveats": ["By our own rule, a cell is partly crystallised if its cations' strongest Bragg peak is over half a perfect crystal's. Glassy ones have 0.15 to 0.4 of it, and some lie between.", "The hybrid's gaps of these glasses can miss those of real films by about 2 eV either way. Silica's is 9.9 eV against a measured 8.9 (Afanas'ev and Stesmans, 2000), and MgO's barriers on GaN are 2.3 eV for holes and 0.1 for electrons, against a measured 1.2 and 2.8 (Supardan and colleagues, 2019)."], "quench_ps": 13.8, "partly_crystallised": false, "strongest_bragg_peak_of_the_cations": 0.317, "barriers_ev": {"electrons": -0.56, "holes": 2.19}, "r2scan_gap_at_one_k_point_ev": 1.579, "largest_force_left_ev_angstrom": 0.037, "structure_from_learned_potential": {"lattice_angstrom": [[9.228, 5.328, 0.0], [-9.228, 5.328, 0.0], [0.0, 0.0, 45.053]], "sites_fractional": [["Si", 0.0053, 0.5084, 0.6104], ["Si", 0.1722, 0.839, 0.6086], ["Si", 0.0004, 0.0063, 0.6086], ["Si", 0.168, 0.3375, 0.6067], ["Si", 0.3334, 0.67, 0.6067], ["Si", 0.3317, 0.1698, 0.6071], ["Si", 0.499, 0.5031, 0.6077], ["Si", 0.6698, 0.8368, 0.6087], ["Si", 0.501, 0.0063, 0.6083], ["Si", 0.6713, 0.3371, 0.6079], ["Si", 0.8328, 0.668, 0.6107], ["Si", 0.8328, 0.1681, 0.6078], ["C", 0.1681, 0.6716, 0.5937], ["C", 0.3352, 0.0044, 0.5937], ["C", 0.1662, 0.1694, 0.5932], ["C", 0.3336, 0.5036, 0.593], ["C", 0.5031, 0.8386, 0.5949], ["C", 0.502, 0.3361, 0.5948], ["C", 0.669, 0.6701, 0.5947], ["C", 0.8335, 0.0022, 0.594], ["C", 0.6678, 0.1693, 0.5937], ["C", 0.8367, 0.5052, 0.5953], ["C", 0.001, 0.8365, 0.5964], ["C", 0.9993, 0.3375, 0.5952], ["Si", 0.1663, 0.6673, 0.5524], ["Si", 0.3336, 0.0004, 0.5522], ["Si", 0.1663, 0.1667, 0.552], ["Si", 0.3333, 0.5005, 0.5519], ["Si", 0.5009, 0.8345, 0.5526], ["Si", 0.5005, 0.3337, 0.5526], ["Si", 0.6675, 0.6675, 0.5528], ["Si", 0.8332, 0.0001, 0.5523], ["Si", 0.6667, 0.1669, 0.5522], ["Si", 0.8342, 0.5014, 0.5531], ["Si", 0.9998, 0.8334, 0.5534], ["Si", 0.9996, 0.3343, 0.5528], ["C", 0.1667, 0.5, 0.5385], ["C", 0.3333, 0.8333, 0.5385], ["C", 0.1667, 1.0, 0.5385], ["C", 0.3333, 0.3333, 0.5385], ["C", 0.5, 0.6667, 0.5385], ["C", 0.5, 0.1667, 0.5385], ["C", 0.6667, 0.5, 0.5385], ["C", 0.8333, 0.8333, 0.5385], ["C", 0.6667, 1.0, 0.5385], ["C", 0.8333, 0.3333, 0.5385], ["C", 0.0, 0.6667, 0.5385], ["C", 0.0, 0.1667, 0.5385], ["Si", 0.1667, 0.5, 0.4965], ["Si", 0.3333, 0.8333, 0.4965], ["Si", 0.1667, 1.0, 0.4965], ["Si", 0.3333, 0.3333, 0.4965], ["Si", 0.5, 0.6667, 0.4965], ["Si", 0.5, 0.1667, 0.4965], ["Si", 0.6667, 0.5, 0.4965], ["Si", 0.8333, 0.8333, 0.4965], ["Si", 0.6667, 1.0, 0.4965], ["Si", 0.8333, 0.3333, 0.4965], ["Si", 0.0, 0.6667, 0.4965], ["Si", 0.0, 0.1667, 0.4965], ["C", 0.1667, 0.6667, 0.4825], ["C", 0.3333, 0.0, 0.4825], ["C", 0.1667, 0.1667, 0.4825], ["C", 0.3333, 0.5, 0.4825], ["C", 0.5, 0.8333, 0.4825], ["C", 0.5, 0.3333, 0.4825], ["C", 0.6667, 0.6667, 0.4825], ["C", 0.8333, 0.0, 0.4825], ["C", 0.6667, 0.1667, 0.4825], ["C", 0.8333, 0.5, 0.4825], ["C", 0.0, 0.8333, 0.4825], ["C", 0.0, 0.3333, 0.4825], ["Si", 0.1667, 0.6667, 0.4406], ["Si", 0.3333, 0.0, 0.4406], ["Si", 0.1667, 0.1667, 0.4406], ["Si", 0.3333, 0.5, 0.4406], ["Si", 0.5, 0.8333, 0.4406], ["Si", 0.5, 0.3333, 0.4406], ["Si", 0.6667, 0.6667, 0.4406], ["Si", 0.8333, 0.0, 0.4406], ["Si", 0.6667, 0.1667, 0.4406], ["Si", 0.8333, 0.5, 0.4406], ["Si", 0.0, 0.8333, 0.4406], ["Si", 0.0, 0.3333, 0.4406], ["C", 1.0, 0.5, 0.4268], ["C", 0.1667, 0.8333, 0.4268], ["C", 0.0, 0.0, 0.4268], ["C", 0.1667, 0.3333, 0.4268], ["C", 0.3333, 0.6667, 0.4268], ["C", 0.3333, 0.1667, 0.4268], ["C", 0.5, 0.5, 0.4268], ["C", 0.6667, 0.8333, 0.4268], ["C", 0.5, 1.0, 0.4268], ["C", 0.6667, 0.3333, 0.4268], ["C", 0.8333, 0.6667, 0.4268], ["C", 0.8333, 0.1667, 0.4268], ["Si", 1.0, 0.5, 0.3847], ["Si", 0.1667, 0.8333, 0.3847], ["Si", 0.0, 0.0, 0.3847], ["Si", 0.1667, 0.3333, 0.3847], ["Si", 0.3333, 0.6667, 0.3847], ["Si", 0.3333, 0.1667, 0.3847], ["Si", 0.5, 0.5, 0.3847], ["Si", 0.6667, 0.8333, 0.3847], ["Si", 0.5, 1.0, 0.3847], ["Si", 0.6667, 0.3333, 0.3847], ["Si", 0.8333, 0.6667, 0.3847], ["Si", 0.8333, 0.1667, 0.3847], ["C", 0.1667, 0.6667, 0.3707], ["C", 0.3333, 0.0, 0.3707], ["C", 0.1667, 0.1667, 0.3707], ["C", 0.3333, 0.5, 0.3707], ["C", 0.5, 0.8333, 0.3707], ["C", 0.5, 0.3333, 0.3707], ["C", 0.6667, 0.6667, 0.3707], ["C", 0.8333, 0.0, 0.3707], ["C", 0.6667, 0.1667, 0.3707], ["C", 0.8333, 0.5, 0.3707], ["C", 0.0, 0.8333, 0.3707], ["C", 0.0, 0.3333, 0.3707], ["H", 0.1667, 0.6667, 0.347], ["H", 0.3333, 0.0, 0.347], ["H", 0.1667, 0.1667, 0.347], ["H", 0.3333, 0.5, 0.347], ["H", 0.5, 0.8333, 0.347], ["H", 0.5, 0.3333, 0.347], ["H", 0.6667, 0.6667, 0.347], ["H", 0.8333, 0.0, 0.347], ["H", 0.6667, 0.1667, 0.347], ["H", 0.8333, 0.5, 0.347], ["H", 0.0, 0.8333, 0.347], ["H", 0.0, 0.3333, 0.347], ["Si", 0.9989, 0.5008, 0.0011], ["Si", 0.1659, 0.8349, 0.0008], ["Si", 0.9949, 0.9972, 1.0], ["Si", 0.1625, 0.337, 0.998], ["Si", 0.3324, 0.6662, 0.0003], ["Si", 0.3308, 0.1675, 1.0], ["Si", 0.4987, 0.5015, 0.9992], ["Si", 0.6637, 0.8322, 0.0002], ["Si", 0.4981, 0.0023, 0.0003], ["Si", 0.6653, 0.338, 0.9996], ["Si", 0.8308, 0.6676, 0.0002], ["Si", 0.8336, 0.1687, 0.9987], ["C", 0.1669, 0.6682, 0.0142], ["C", 0.3321, 0.0019, 0.0148], ["C", 0.1628, 0.168, 0.0123], ["C", 0.3316, 0.4994, 0.0136], ["C", 0.4984, 0.8345, 0.0136], ["C", 0.4974, 0.3345, 0.0136], ["C", 0.6646, 0.6669, 0.0145], ["C", 0.8299, 0.0006, 0.0136], ["C", 0.6667, 0.1696, 0.0127], ["C", 0.8326, 0.5022, 0.014], ["C", 0.9982, 0.8328, 0.0142], ["C", 0.9972, 0.3332, 0.0142], ["Si", 0.1669, 0.667, 0.056], ["Si", 0.3332, 0.0004, 0.0561], ["Si", 0.166, 0.1672, 0.0551], ["Si", 0.3329, 0.4995, 0.0555], ["Si", 0.4997, 0.8334, 0.0557], ["Si", 0.4995, 0.3336, 0.0556], ["Si", 0.6662, 0.6666, 0.056], ["Si", 0.8327, 0.0003, 0.0556], ["Si", 0.667, 0.1674, 0.0553], ["Si", 0.8331, 0.5004, 0.0558], ["Si", 0.9996, 0.8332, 0.0559], ["Si", 0.9995, 0.3329, 0.0557], ["C", 0.1667, 0.5, 0.0697], ["C", 0.3333, 0.8333, 0.0697], ["C", 0.1667, 1.0, 0.0697], ["C", 0.3333, 0.3333, 0.0697], ["C", 0.5, 0.6667, 0.0697], ["C", 0.5, 0.1667, 0.0697], ["C", 0.6667, 0.5, 0.0697], ["C", 0.8333, 0.8333, 0.0697], ["C", 0.6667, 1.0, 0.0697], ["C", 0.8333, 0.3333, 0.0697], ["C", 0.0, 0.6667, 0.0697], ["C", 0.0, 0.1667, 0.0697], ["Si", 0.1667, 0.5, 0.1118], ["Si", 0.3333, 0.8333, 0.1118], ["Si", 0.1667, 1.0, 0.1118], ["Si", 0.3333, 0.3333, 0.1118], ["Si", 0.5, 0.6667, 0.1118], ["Si", 0.5, 0.1667, 0.1118], ["Si", 0.6667, 0.5, 0.1118], ["Si", 0.8333, 0.8333, 0.1118], ["Si", 0.6667, 1.0, 0.1118], ["Si", 0.8333, 0.3333, 0.1118], ["Si", 0.0, 0.6667, 0.1118], ["Si", 0.0, 0.1667, 0.1118], ["C", 0.1667, 0.6667, 0.1258], ["C", 0.3333, 0.0, 0.1258], ["C", 0.1667, 0.1667, 0.1258], ["C", 0.3333, 0.5, 0.1258], ["C", 0.5, 0.8333, 0.1258], ["C", 0.5, 0.3333, 0.1258], ["C", 0.6667, 0.6667, 0.1258], ["C", 0.8333, 0.0, 0.1258], ["C", 0.6667, 0.1667, 0.1258], ["C", 0.8333, 0.5, 0.1258], ["C", 0.0, 0.8333, 0.1258], ["C", 0.0, 0.3333, 0.1258], ["Si", 0.1667, 0.6667, 0.1677], ["Si", 0.3333, 0.0, 0.1677], ["Si", 0.1667, 0.1667, 0.1677], ["Si", 0.3333, 0.5, 0.1677], ["Si", 0.5, 0.8333, 0.1677], ["Si", 0.5, 0.3333, 0.1677], ["Si", 0.6667, 0.6667, 0.1677], ["Si", 0.8333, 0.0, 0.1677], ["Si", 0.6667, 0.1667, 0.1677], ["Si", 0.8333, 0.5, 0.1677], ["Si", 0.0, 0.8333, 0.1677], ["Si", 0.0, 0.3333, 0.1677], ["C", 1.0, 0.5, 0.1815], ["C", 0.1667, 0.8333, 0.1815], ["C", 0.0, 0.0, 0.1815], ["C", 0.1667, 0.3333, 0.1815], ["C", 0.3333, 0.6667, 0.1815], ["C", 0.3333, 0.1667, 0.1815], ["C", 0.5, 0.5, 0.1815], ["C", 0.6667, 0.8333, 0.1815], ["C", 0.5, 1.0, 0.1815], ["C", 0.6667, 0.3333, 0.1815], ["C", 0.8333, 0.6667, 0.1815], ["C", 0.8333, 0.1667, 0.1815], ["Si", 1.0, 0.5, 0.2235], ["Si", 0.1667, 0.8333, 0.2235], ["Si", 0.0, 0.0, 0.2235], ["Si", 0.1667, 0.3333, 0.2235], ["Si", 0.3333, 0.6667, 0.2235], ["Si", 0.3333, 0.1667, 0.2235], ["Si", 0.5, 0.5, 0.2235], ["Si", 0.6667, 0.8333, 0.2235], ["Si", 0.5, 1.0, 0.2235], ["Si", 0.6667, 0.3333, 0.2235], ["Si", 0.8333, 0.6667, 0.2235], ["Si", 0.8333, 0.1667, 0.2235], ["C", 0.1667, 0.6667, 0.2375], ["C", 0.3333, 0.0, 0.2375], ["C", 0.1667, 0.1667, 0.2375], ["C", 0.3333, 0.5, 0.2375], ["C", 0.5, 0.8333, 0.2375], ["C", 0.5, 0.3333, 0.2375], ["C", 0.6667, 0.6667, 0.2375], ["C", 0.8333, 0.0, 0.2375], ["C", 0.6667, 0.1667, 0.2375], ["C", 0.8333, 0.5, 0.2375], ["C", 0.0, 0.8333, 0.2375], ["C", 0.0, 0.3333, 0.2375], ["H", 0.1667, 0.6667, 0.2613], ["H", 0.3333, 0.0, 0.2613], ["H", 0.1667, 0.1667, 0.2613], ["H", 0.3333, 0.5, 0.2613], ["H", 0.5, 0.8333, 0.2613], ["H", 0.5, 0.3333, 0.2613], ["H", 0.6667, 0.6667, 0.2613], ["H", 0.8333, 0.0, 0.2613], ["H", 0.6667, 0.1667, 0.2613], ["H", 0.8333, 0.5, 0.2613], ["H", 0.0, 0.8333, 0.2613], ["H", 0.0, 0.3333, 0.2613], ["O", 0.477, 0.8145, 0.9149], ["Ti", 0.829, 0.83, 0.9396], ["O", 0.9563, 0.8267, 0.9092], ["O", 0.8675, 0.8729, 0.6989], ["Ti", 0.4346, 0.9051, 0.8852], ["O", 0.3313, 0.5212, 0.9132], ["O", 0.5093, 0.5124, 0.9628], ["Ti", 0.382, 0.7919, 0.7295], ["O", 0.6765, 0.8396, 0.646], ["O", 0.1996, 0.8511, 0.6448], ["O", 0.1902, 0.0445, 0.6901], ["O", 0.1172, 0.9255, 0.7554], ["Sc", 0.7072, 0.4612, 0.7582], ["O", 0.3007, 0.7693, 0.8618], ["Ti", 0.9873, 0.6661, 0.9004], ["O", 0.3491, 0.6711, 0.6981], ["O", 0.6367, 0.5728, 0.7854], ["Ti", 0.7037, 0.1275, 0.732], ["O", 0.3441, 0.9997, 0.9064], ["O", 0.4889, 0.5407, 0.8308], ["O", 0.5207, 0.3399, 0.9122], ["O", 0.1511, 0.3539, 0.9624], ["Ti", 0.0519, 0.919, 0.7146], ["Ti", 0.1884, 0.6416, 0.8338], ["O", 0.0503, 0.4907, 0.7979], ["O", 0.653, 0.6677, 0.9194], ["O", 0.8388, 0.9812, 0.9152], ["Ti", 0.7092, 0.1176, 0.8624], ["O", 0.6888, 0.3308, 0.6439], ["O", 0.6017, 0.9307, 0.8645], ["O", 0.7573, 0.2836, 0.7616], ["Ti", 0.8572, 0.0161, 0.814], ["O", 0.0016, 0.1679, 0.7909], ["O", 0.5915, 0.3842, 0.8528], ["O", 0.846, 0.0967, 0.7425], ["O", 0.2709, 0.2048, 0.8087], ["Ti", 0.8296, 0.0001, 0.6721], ["O", 0.1954, 0.4512, 0.8504], ["O", 0.888, 0.0347, 0.855], ["O", 0.3353, 0.344, 0.6914], ["O", 0.029, 0.5329, 0.6459], ["Sc", 0.4895, 0.6559, 0.6691], ["O", 0.968, 0.9711, 0.9643], ["O", 0.089, 0.178, 0.9029], ["O", 0.7782, 0.2684, 0.702], ["O", 0.7944, 0.1896, 0.8983], ["O", 0.5053, 0.192, 0.6886], ["Ti", 0.9824, 0.001, 0.8857], ["Ti", 0.1909, 0.2153, 0.6692], ["O", 0.0139, 0.652, 0.8598], ["Ti", 0.3466, 0.0251, 0.6722], ["O", 0.1255, 0.771, 0.8108], ["Ti", 0.8549, 0.34, 0.7974], ["Ti", 0.3312, 0.0007, 0.9463], ["O", 0.175, 0.3338, 0.6426], ["O", 0.4928, 0.5101, 0.643], ["O", 0.69, 0.8803, 0.8004], ["O", 0.4863, 0.0032, 0.964], ["Ti", 0.6787, 0.1901, 0.669], ["O", 0.6678, 0.3628, 0.9638], ["Ti", 0.4669, 0.255, 0.8773], ["Sc", 0.1872, 0.6849, 0.671], ["O", 0.0108, 0.1697, 0.691], ["Ti", 0.2097, 0.3797, 0.8887], ["O", 0.8255, 0.6621, 0.6474], ["Ti", 0.0796, 0.7505, 0.77], ["Ti", 0.9169, 0.1849, 0.9251], ["O", 0.3124, 0.16, 0.6433], ["Ti", 0.0308, 0.2249, 0.7308], ["Ti", 0.8056, 0.6604, 0.688], ["O", 0.0924, 0.9503, 0.8614], ["O", 0.2891, 0.4405, 0.7895], ["O", 0.1385, 0.1515, 0.7427], ["O", 0.6575, 0.8194, 0.9635], ["O", 0.6092, 0.6065, 0.6956], ["O", 0.204, 0.7074, 0.7503], ["O", 0.8051, 0.7014, 0.8395], ["O", 0.9926, 0.025, 0.6445], ["O", 0.3293, 0.155, 0.9635], ["Ti", 0.2165, 0.5382, 0.7703], ["O", 0.0125, 0.5077, 0.9651], ["O", 0.176, 0.8474, 0.9644], ["Ti", 0.6568, 0.4842, 0.9363], ["O", 0.0535, 0.3818, 0.9102], ["O", 0.6888, 0.0139, 0.6912], ["O", 0.3129, 0.2992, 0.8673], ["O", 0.5006, 0.0268, 0.6451], ["O", 0.3142, 0.884, 0.6976], ["Ti", 0.6677, 0.533, 0.8245], ["Ti", 0.125, 0.0964, 0.7838], ["O", 0.1092, 0.4144, 0.7408], ["O", 0.3333, 0.6554, 0.9635], ["O", 0.8155, 0.5245, 0.9123], ["O", 0.8411, 0.1714, 0.9622], ["O", 0.5269, 0.973, 0.7406], ["O", 0.0132, 0.7459, 0.7012], ["O", 0.8192, 0.6704, 0.9637], ["O", 0.1362, 0.6593, 0.9169], ["O", 0.984, 0.9339, 0.8061], ["O", 0.7432, 0.4909, 0.7086], ["Sc", 0.5225, 0.6811, 0.7934], ["O", 0.3253, 0.6825, 0.808], ["Ti", 0.1544, 0.5232, 0.9403], ["Ti", 0.4977, 0.678, 0.9345], ["Ti", 0.309, 0.383, 0.8274], ["O", 0.7612, 0.4348, 0.8062], ["O", 0.9042, 0.6341, 0.7603], ["O", 0.795, 0.185, 0.8236], ["O", 0.5065, 0.3549, 0.7399], ["Ti", 0.5266, 0.3865, 0.7028], ["O", 0.4172, 0.6714, 0.7551], ["Ti", 0.0036, 0.8027, 0.8365], ["O", 0.8141, 0.1513, 0.6445], ["O", 0.3355, 0.6747, 0.6428], ["O", 0.5362, 0.1205, 0.8677]]}, "structure_after_r2scan": {"lattice_angstrom": [[9.228, 5.328, 0.0], [-9.228, 5.328, 0.0], [0.0, 0.0, 45.053]], "sites_fractional": [["Si", 0.005, 0.5049, 0.6101], ["Si", 0.1723, 0.8358, 0.6085], ["Si", 0.0008, 0.0033, 0.6081], ["Si", 0.1681, 0.3345, 0.607], ["Si", 0.3337, 0.6673, 0.6069], ["Si", 0.3317, 0.1666, 0.6071], ["Si", 0.4986, 0.5005, 0.6078], ["Si", 0.6699, 0.8335, 0.6084], ["Si", 0.5011, 0.0031, 0.6082], ["Si", 0.6715, 0.3343, 0.6081], ["Si", 0.8317, 0.6642, 0.6098], ["Si", 0.8327, 0.1646, 0.608], ["C", 0.1683, 0.669, 0.5939], ["C", 0.3353, 0.0018, 0.5939], ["C", 0.1668, 0.1672, 0.5933], ["C", 0.3332, 0.5009, 0.5932], ["C", 0.5031, 0.836, 0.5951], ["C", 0.5021, 0.3336, 0.5951], ["C", 0.6682, 0.6671, 0.5945], ["C", 0.8337, 0.9998, 0.594], ["C", 0.6679, 0.1668, 0.594], ["C", 0.8365, 0.5019, 0.5951], ["C", 0.0012, 0.8336, 0.5965], ["C", 0.9993, 0.3343, 0.5955], ["Si", 0.1665, 0.6668, 0.5524], ["Si", 0.3337, 0.0, 0.5522], ["Si", 0.1664, 0.1665, 0.552], ["Si", 0.3331, 0.5001, 0.552], ["Si", 0.5008, 0.8341, 0.5526], ["Si", 0.5005, 0.3334, 0.5527], ["Si", 0.6672, 0.6668, 0.5526], ["Si", 0.8331, 0.9998, 0.5523], ["Si", 0.6667, 0.1665, 0.5523], ["Si", 0.8341, 0.5006, 0.5529], ["Si", 1.0, 0.833, 0.5532], ["Si", 0.9995, 0.3337, 0.5529], ["C", 0.1667, 0.5, 0.5385], ["C", 0.3333, 0.8333, 0.5385], ["C", 0.1667, 1.0, 0.5385], ["C", 0.3333, 0.3333, 0.5385], ["C", 0.5, 0.6667, 0.5385], ["C", 0.5, 0.1667, 0.5385], ["C", 0.6667, 0.5, 0.5385], ["C", 0.8333, 0.8333, 0.5385], ["C", 0.6667, 1.0, 0.5385], ["C", 0.8333, 0.3333, 0.5385], ["C", 0.0, 0.6667, 0.5385], ["C", 0.0, 0.1667, 0.5385], ["Si", 0.1667, 0.5, 0.4965], ["Si", 0.3333, 0.8333, 0.4965], ["Si", 0.1667, 1.0, 0.4965], ["Si", 0.3333, 0.3333, 0.4965], ["Si", 0.5, 0.6667, 0.4965], ["Si", 0.5, 0.1667, 0.4965], ["Si", 0.6667, 0.5, 0.4965], ["Si", 0.8333, 0.8333, 0.4965], ["Si", 0.6667, 1.0, 0.4965], ["Si", 0.8333, 0.3333, 0.4965], ["Si", 0.0, 0.6667, 0.4965], ["Si", 0.0, 0.1667, 0.4965], ["C", 0.1667, 0.6667, 0.4825], ["C", 0.3333, 0.0, 0.4825], ["C", 0.1667, 0.1667, 0.4825], ["C", 0.3333, 0.5, 0.4825], ["C", 0.5, 0.8333, 0.4825], ["C", 0.5, 0.3333, 0.4825], ["C", 0.6667, 0.6667, 0.4825], ["C", 0.8333, 0.0, 0.4825], ["C", 0.6667, 0.1667, 0.4825], ["C", 0.8333, 0.5, 0.4825], ["C", 0.0, 0.8333, 0.4825], ["C", 0.0, 0.3333, 0.4825], ["Si", 0.1667, 0.6667, 0.4406], ["Si", 0.3333, 0.0, 0.4406], ["Si", 0.1667, 0.1667, 0.4406], ["Si", 0.3333, 0.5, 0.4406], ["Si", 0.5, 0.8333, 0.4406], ["Si", 0.5, 0.3333, 0.4406], ["Si", 0.6667, 0.6667, 0.4406], ["Si", 0.8333, 0.0, 0.4406], ["Si", 0.6667, 0.1667, 0.4406], ["Si", 0.8333, 0.5, 0.4406], ["Si", 0.0, 0.8333, 0.4406], ["Si", 0.0, 0.3333, 0.4406], ["C", 1.0, 0.5, 0.4268], ["C", 0.1667, 0.8333, 0.4268], ["C", 0.0, 0.0, 0.4268], ["C", 0.1667, 0.3333, 0.4268], ["C", 0.3333, 0.6667, 0.4268], ["C", 0.3333, 0.1667, 0.4268], ["C", 0.5, 0.5, 0.4268], ["C", 0.6667, 0.8333, 0.4268], ["C", 0.5, 1.0, 0.4268], ["C", 0.6667, 0.3333, 0.4268], ["C", 0.8333, 0.6667, 0.4268], ["C", 0.8333, 0.1667, 0.4268], ["Si", 1.0, 0.5, 0.3847], ["Si", 0.1667, 0.8333, 0.3847], ["Si", 0.0, 0.0, 0.3847], ["Si", 0.1667, 0.3333, 0.3847], ["Si", 0.3333, 0.6667, 0.3847], ["Si", 0.3333, 0.1667, 0.3847], ["Si", 0.5, 0.5, 0.3847], ["Si", 0.6667, 0.8333, 0.3847], ["Si", 0.5, 1.0, 0.3847], ["Si", 0.6667, 0.3333, 0.3847], ["Si", 0.8333, 0.6667, 0.3847], ["Si", 0.8333, 0.1667, 0.3847], ["C", 0.1667, 0.6667, 0.3707], ["C", 0.3333, 0.0, 0.3707], ["C", 0.1667, 0.1667, 0.3707], ["C", 0.3333, 0.5, 0.3707], ["C", 0.5, 0.8333, 0.3707], ["C", 0.5, 0.3333, 0.3707], ["C", 0.6667, 0.6667, 0.3707], ["C", 0.8333, 0.0, 0.3707], ["C", 0.6667, 0.1667, 0.3707], ["C", 0.8333, 0.5, 0.3707], ["C", 0.0, 0.8333, 0.3707], ["C", 0.0, 0.3333, 0.3707], ["H", 0.1667, 0.6667, 0.347], ["H", 0.3333, 0.0, 0.347], ["H", 0.1667, 0.1667, 0.347], ["H", 0.3333, 0.5, 0.347], ["H", 0.5, 0.8333, 0.347], ["H", 0.5, 0.3333, 0.347], ["H", 0.6667, 0.6667, 0.347], ["H", 0.8333, 0.0, 0.347], ["H", 0.6667, 0.1667, 0.347], ["H", 0.8333, 0.5, 0.347], ["H", 0.0, 0.8333, 0.347], ["H", 0.0, 0.3333, 0.347], ["Si", 0.9989, 0.4981, 0.0013], ["Si", 0.1663, 0.8327, 0.0006], ["Si", 0.9945, 0.9942, 0.0], ["Si", 0.1636, 0.3344, 0.9991], ["Si", 0.3321, 0.6632, 0.0005], ["Si", 0.3311, 0.1649, 0.0], ["Si", 0.4987, 0.4985, 0.9997], ["Si", 0.6635, 0.8293, 0.0003], ["Si", 0.4983, 0.9998, 0.0003], ["Si", 0.6652, 0.3347, 0.0001], ["Si", 0.8305, 0.664, 0.0008], ["Si", 0.834, 0.1659, 0.9985], ["C", 0.1668, 0.6661, 0.0141], ["C", 0.3324, 0.9996, 0.0148], ["C", 0.1629, 0.165, 0.0123], ["C", 0.3324, 0.4976, 0.014], ["C", 0.4983, 0.8322, 0.0134], ["C", 0.4974, 0.3318, 0.0138], ["C", 0.6647, 0.6646, 0.0146], ["C", 0.8299, 0.9981, 0.0135], ["C", 0.6672, 0.167, 0.0125], ["C", 0.8327, 0.4992, 0.0142], ["C", 0.9986, 0.8305, 0.0141], ["C", 0.9972, 0.3307, 0.0142], ["Si", 0.167, 0.6667, 0.0559], ["Si", 0.3332, 0.0, 0.0561], ["Si", 0.1658, 0.1665, 0.0552], ["Si", 0.3332, 0.4993, 0.0557], ["Si", 0.4996, 0.8329, 0.0557], ["Si", 0.4993, 0.333, 0.0557], ["Si", 0.6661, 0.6662, 0.056], ["Si", 0.8326, 0.9998, 0.0556], ["Si", 0.6671, 0.1669, 0.0553], ["Si", 0.8332, 0.4999, 0.056], ["Si", 0.9997, 0.8327, 0.0559], ["Si", 0.9992, 0.3323, 0.0558], ["C", 0.1667, 0.5, 0.0697], ["C", 0.3333, 0.8333, 0.0697], ["C", 0.1667, 1.0, 0.0697], ["C", 0.3333, 0.3333, 0.0697], ["C", 0.5, 0.6667, 0.0697], ["C", 0.5, 0.1667, 0.0697], ["C", 0.6667, 0.5, 0.0697], ["C", 0.8333, 0.8333, 0.0697], ["C", 0.6667, 1.0, 0.0697], ["C", 0.8333, 0.3333, 0.0697], ["C", 0.0, 0.6667, 0.0697], ["C", 0.0, 0.1667, 0.0697], ["Si", 0.1667, 0.5, 0.1118], ["Si", 0.3333, 0.8333, 0.1118], ["Si", 0.1667, 1.0, 0.1118], ["Si", 0.3333, 0.3333, 0.1118], ["Si", 0.5, 0.6667, 0.1118], ["Si", 0.5, 0.1667, 0.1118], ["Si", 0.6667, 0.5, 0.1118], ["Si", 0.8333, 0.8333, 0.1118], ["Si", 0.6667, 1.0, 0.1118], ["Si", 0.8333, 0.3333, 0.1118], ["Si", 0.0, 0.6667, 0.1118], ["Si", 0.0, 0.1667, 0.1118], ["C", 0.1667, 0.6667, 0.1258], ["C", 0.3333, 0.0, 0.1258], ["C", 0.1667, 0.1667, 0.1258], ["C", 0.3333, 0.5, 0.1258], ["C", 0.5, 0.8333, 0.1258], ["C", 0.5, 0.3333, 0.1258], ["C", 0.6667, 0.6667, 0.1258], ["C", 0.8333, 0.0, 0.1258], ["C", 0.6667, 0.1667, 0.1258], ["C", 0.8333, 0.5, 0.1258], ["C", 0.0, 0.8333, 0.1258], ["C", 0.0, 0.3333, 0.1258], ["Si", 0.1667, 0.6667, 0.1677], ["Si", 0.3333, 0.0, 0.1677], ["Si", 0.1667, 0.1667, 0.1677], ["Si", 0.3333, 0.5, 0.1677], ["Si", 0.5, 0.8333, 0.1677], ["Si", 0.5, 0.3333, 0.1677], ["Si", 0.6667, 0.6667, 0.1677], ["Si", 0.8333, 0.0, 0.1677], ["Si", 0.6667, 0.1667, 0.1677], ["Si", 0.8333, 0.5, 0.1677], ["Si", 0.0, 0.8333, 0.1677], ["Si", 0.0, 0.3333, 0.1677], ["C", 1.0, 0.5, 0.1815], ["C", 0.1667, 0.8333, 0.1815], ["C", 0.0, 0.0, 0.1815], ["C", 0.1667, 0.3333, 0.1815], ["C", 0.3333, 0.6667, 0.1815], ["C", 0.3333, 0.1667, 0.1815], ["C", 0.5, 0.5, 0.1815], ["C", 0.6667, 0.8333, 0.1815], ["C", 0.5, 1.0, 0.1815], ["C", 0.6667, 0.3333, 0.1815], ["C", 0.8333, 0.6667, 0.1815], ["C", 0.8333, 0.1667, 0.1815], ["Si", 1.0, 0.5, 0.2235], ["Si", 0.1667, 0.8333, 0.2235], ["Si", 0.0, 0.0, 0.2235], ["Si", 0.1667, 0.3333, 0.2235], ["Si", 0.3333, 0.6667, 0.2235], ["Si", 0.3333, 0.1667, 0.2235], ["Si", 0.5, 0.5, 0.2235], ["Si", 0.6667, 0.8333, 0.2235], ["Si", 0.5, 1.0, 0.2235], ["Si", 0.6667, 0.3333, 0.2235], ["Si", 0.8333, 0.6667, 0.2235], ["Si", 0.8333, 0.1667, 0.2235], ["C", 0.1667, 0.6667, 0.2375], ["C", 0.3333, 0.0, 0.2375], ["C", 0.1667, 0.1667, 0.2375], ["C", 0.3333, 0.5, 0.2375], ["C", 0.5, 0.8333, 0.2375], ["C", 0.5, 0.3333, 0.2375], ["C", 0.6667, 0.6667, 0.2375], ["C", 0.8333, 0.0, 0.2375], ["C", 0.6667, 0.1667, 0.2375], ["C", 0.8333, 0.5, 0.2375], ["C", 0.0, 0.8333, 0.2375], ["C", 0.0, 0.3333, 0.2375], ["H", 0.1667, 0.6667, 0.2613], ["H", 0.3333, 0.0, 0.2613], ["H", 0.1667, 0.1667, 0.2613], ["H", 0.3333, 0.5, 0.2613], ["H", 0.5, 0.8333, 0.2613], ["H", 0.5, 0.3333, 0.2613], ["H", 0.6667, 0.6667, 0.2613], ["H", 0.8333, 0.0, 0.2613], ["H", 0.6667, 0.1667, 0.2613], ["H", 0.8333, 0.5, 0.2613], ["H", 0.0, 0.8333, 0.2613], ["H", 0.0, 0.3333, 0.2613], ["O", 0.4716, 0.8031, 0.9157], ["Ti", 0.8276, 0.8204, 0.9407], ["O", 0.9547, 0.8139, 0.9106], ["O", 0.8695, 0.854, 0.6977], ["Ti", 0.4308, 0.8892, 0.8854], ["O", 0.333, 0.5082, 0.9137], ["O", 0.508, 0.5063, 0.9631], ["Ti", 0.3782, 0.7749, 0.7306], ["O", 0.6778, 0.834, 0.6458], ["O", 0.2006, 0.8452, 0.645], ["O", 0.1861, 0.0315, 0.6896], ["O", 0.104, 0.9079, 0.7532], ["Sc", 0.7059, 0.4364, 0.7582], ["O", 0.2941, 0.7518, 0.8622], ["Ti", 0.9871, 0.6534, 0.9009], ["O", 0.3459, 0.6589, 0.6987], ["O", 0.6315, 0.5414, 0.7861], ["Ti", 0.7085, 0.1055, 0.7316], ["O", 0.3487, 0.0012, 0.9058], ["O", 0.4852, 0.5152, 0.8315], ["O", 0.5204, 0.3266, 0.9126], ["O", 0.1566, 0.3523, 0.9633], ["Ti", 0.0499, 0.8901, 0.712], ["Ti", 0.1844, 0.6188, 0.8347], ["O", 0.0473, 0.4626, 0.8], ["O", 0.6511, 0.6564, 0.9196], ["O", 0.8322, 0.9643, 0.9145], ["Ti", 0.7014, 0.0926, 0.8612], ["O", 0.6895, 0.3268, 0.6444], ["O", 0.5947, 0.9055, 0.8649], ["O", 0.7561, 0.2625, 0.7617], ["Ti", 0.8526, 0.9832, 0.8142], ["O", 0.0009, 0.1444, 0.7937], ["O", 0.5828, 0.354, 0.8533], ["O", 0.8564, 0.084, 0.7434], ["O", 0.2689, 0.1824, 0.8104], ["Ti", 0.8319, 0.9919, 0.6712], ["O", 0.1944, 0.4312, 0.8516], ["O", 0.8789, 0.0036, 0.8548], ["O", 0.3307, 0.3305, 0.6922], ["O", 0.0266, 0.5264, 0.6458], ["Sc", 0.4913, 0.6531, 0.6689], ["O", 0.9671, 0.9659, 0.9642], ["O", 0.082, 0.159, 0.9027], ["O", 0.7725, 0.2497, 0.7028], ["O", 0.793, 0.1743, 0.8964], ["O", 0.5019, 0.1802, 0.6885], ["Ti", 0.9764, 0.9793, 0.8862], ["Ti", 0.1903, 0.206, 0.6687], ["O", 0.0087, 0.6288, 0.8605], ["Ti", 0.3427, 0.0123, 0.6722], ["O", 0.1189, 0.7448, 0.811], ["Ti", 0.8519, 0.3139, 0.7977], ["Ti", 0.3332, 0.9992, 0.9462], ["O", 0.1746, 0.3281, 0.643], ["O", 0.4912, 0.5068, 0.6432], ["O", 0.6849, 0.8485, 0.8002], ["O", 0.487, 0.0006, 0.9639], ["Ti", 0.6749, 0.1838, 0.6686], ["O", 0.6666, 0.3558, 0.9642], ["Ti", 0.4587, 0.2291, 0.8794], ["Sc", 0.1826, 0.6741, 0.671], ["O", 0.0116, 0.1566, 0.6914], ["Ti", 0.2086, 0.3637, 0.89], ["O", 0.8199, 0.653, 0.6466], ["Ti", 0.0745, 0.7388, 0.7704], ["Ti", 0.9101, 0.1683, 0.9241], ["O", 0.3119, 0.1528, 0.6435], ["Ti", 0.0398, 0.2148, 0.731], ["Ti", 0.7982, 0.6419, 0.6867], ["O", 0.0849, 0.9232, 0.8621], ["O", 0.2871, 0.4208, 0.7905], ["O", 0.1567, 0.1594, 0.746], ["O", 0.6572, 0.8125, 0.9635], ["O", 0.6062, 0.5945, 0.6958], ["O", 0.2033, 0.6959, 0.7528], ["O", 0.7983, 0.6743, 0.8401], ["O", 0.9945, 0.0199, 0.6443], ["O", 0.33, 0.152, 0.9635], ["Ti", 0.2128, 0.5195, 0.7719], ["O", 0.0121, 0.5017, 0.9652], ["O", 0.1782, 0.8453, 0.9642], ["Ti", 0.6562, 0.4754, 0.9368], ["O", 0.054, 0.3669, 0.911], ["O", 0.6916, 0.9967, 0.6923], ["O", 0.31, 0.2784, 0.8689], ["O", 0.5011, 0.0205, 0.6453], ["O", 0.3095, 0.8734, 0.6989], ["Ti", 0.6622, 0.5029, 0.8256], ["Ti", 0.1247, 0.0804, 0.7845], ["O", 0.1029, 0.4011, 0.7419], ["O", 0.3319, 0.649, 0.9637], ["O", 0.815, 0.5134, 0.9134], ["O", 0.8431, 0.1653, 0.9617], ["O", 0.5304, 0.9522, 0.741], ["O", 0.0091, 0.7172, 0.6986], ["O", 0.818, 0.6621, 0.9641], ["O", 0.1357, 0.6472, 0.9168], ["O", 0.9818, 0.9062, 0.8055], ["O", 0.7363, 0.4722, 0.7079], ["Sc", 0.5169, 0.6496, 0.7934], ["O", 0.3226, 0.661, 0.8092], ["Ti", 0.153, 0.5098, 0.9417], ["Ti", 0.4964, 0.6658, 0.9352], ["Ti", 0.305, 0.3588, 0.8284], ["O", 0.7622, 0.411, 0.8072], ["O", 0.9032, 0.6103, 0.7603], ["O", 0.7874, 0.1546, 0.8227], ["O", 0.5047, 0.3384, 0.7403], ["Ti", 0.523, 0.3733, 0.7032], ["O", 0.4101, 0.6497, 0.7557], ["Ti", 0.997, 0.7757, 0.8371], ["O", 0.8117, 0.1429, 0.6449], ["O", 0.3367, 0.6712, 0.6432], ["O", 0.5331, 0.098, 0.8672]]}, "definitions": "The barrier for holes is the channel's valence edge less the insulator's, and that for electrons is the insulator's conduction edge less the channel's. By our own rule, the glass's valence edge passes over one filled level for every 20 anions, which in oxides usually puts it 0.2 to 0.7 eV under the highest, and with nitrogen can put it further. Its conduction edge passes over up to as many empty levels that are spread over fewer than ten atoms.", "run_times": ["r²SCAN and HSE06 on the channel's crystal (8 atoms): 8 s on 16 vCPUs (Intel Xeon).", "melt, quench and vibrations of the glass with PET-MAD, 6 runs (106 atoms): 1,578 to 1,669 s each on 4 vCPUs (AMD EPYC).", "r²SCAN relaxation of the glass in the DFT code, 6 runs (106 atoms): 140 to 824 s each on 16 vCPUs (AMD EPYC, Intel Xeon).", "levels of the glass in the DFT code, once with HSE06 and twice with dielectric-dependent PBE0, 6 runs (106 atoms): 296 to 1,146 s each on 16 vCPUs (AMD EPYC, Intel Xeon).", "melt and quench of the insulator on the channel with PET-MAD, 10 runs (283 atoms): 790 to 1,764 s each on 16 vCPUs (AMD EPYC, Intel Xeon).", "r²SCAN relaxation of the stack in the DFT code, 10 runs (379 atoms): 223 to 620 s each on 16 vCPUs (AMD EPYC, Intel Xeon)."]}